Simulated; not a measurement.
{"material": "amorphous Y₀.₆Al₀.₄O₁.₅ on 4H-SiC", "family": "amorphous insulators on GaN and silicon carbide", "design": {"channel": "4H-SiC", "host": "Y", "guest": "Al", "share": 0.4, "nitrogen": 0}, "what": "one periodic stack of amorphous Y₀.₆Al₀.₄O₁.₅ and 4H-SiC(0001), with two interfaces", "formula": "Al16Y24C120H24O72Si120", "method": "Quenched from the melt with the learned potential PET-MAD, and partly relaxed in r²SCAN with the channel's inner planes held. The barriers use this stack's line-up, HSE06 edges for the channel, and dielectric-dependent PBE0 edges for the vibrating glass. The channel is two mirrored halves, whose backs are capped with hydrogen and face each other across a gap.", "check_against_measurements": {"summary": "Barriers for holes were compared with 18 photoemission values from three groups, mostly of simple oxides on GaN. A change of insulator within one group's values was 0.63 eV off, against 1.03 eV for predicting no change, but among the metal oxides alone it was hardly better than predicting no change. Barriers for electrons failed the same check (1.6 eV off, no better than no change), and oxynitrides, the interface's own dipole and the other properties are unchecked.", "properties": {"barrier for holes": {"bar": "missed, with an error in a change of 0.63 eV, where 0.5 was allowed and predicting no change gives 1.03", "least_change_taken_as_resolved": "0.65 eV"}}, "failed": {"barrier for electrons": "an error in a change of 1.63 eV, against a bar of 0.50 and 1.60 for predicting no change"}}, "known_limit": "Against 12 measured cases on GaN and SiC, ten of this method's conduction edges were within about 0.8 eV, as often high as low. MgO's was about 3 eV too low, and that of an oxide of Al and Ti 1.5 eV too high. So a change in the barrier for electrons between insulators was no better than predicting none.", "caveats": ["By our own rule, a cell is partly crystallised if its cations' strongest Bragg peak is over half a perfect crystal's. Glassy ones have 0.15 to 0.4 of it, and some lie between.", "The hybrid's gaps of these glasses can miss those of real films by about 2 eV either way. Silica's is 9.9 eV against a measured 8.9 (Afanas'ev and Stesmans, 2000), and MgO's barriers on GaN are 2.3 eV for holes and 0.1 for electrons, against a measured 1.2 and 2.8 (Supardan and colleagues, 2019)."], "quench_ps": 13.8, "partly_crystallised": false, "strongest_bragg_peak_of_the_cations": 0.239, "barriers_ev": {"electrons": 0.539, "holes": 2.529}, "r2scan_gap_at_one_k_point_ev": 2.954, "largest_force_left_ev_angstrom": 0.528, "structure_from_learned_potential": {"lattice_angstrom": [[9.228, 5.328, 0.0], [-9.228, 5.328, 0.0], [0.0, 0.0, 45.016]], "sites_fractional": [["Si", 0.0018, 0.5005, 0.6101], ["Si", 0.1733, 0.8378, 0.6089], ["Si", 0.9988, 0.0034, 0.6094], ["Si", 0.17, 0.3355, 0.6103], ["Si", 0.3351, 0.6676, 0.6076], ["Si", 0.336, 0.1696, 0.6096], ["Si", 0.5025, 0.5009, 0.6077], ["Si", 0.6647, 0.8319, 0.609], ["Si", 0.503, 0.0075, 0.6094], ["Si", 0.6648, 0.3318, 0.6079], ["Si", 0.8466, 0.6742, 0.6095], ["Si", 0.8323, 0.1681, 0.6093], ["C", 0.1679, 0.6681, 0.5951], ["C", 0.3363, 0.0042, 0.595], ["C", 0.1686, 0.1685, 0.596], ["C", 0.3354, 0.5009, 0.5946], ["C", 0.501, 0.8375, 0.5953], ["C", 0.4996, 0.334, 0.5943], ["C", 0.6731, 0.6687, 0.5956], ["C", 0.8314, 0.9993, 0.5951], ["C", 0.6677, 0.1687, 0.5942], ["C", 0.8348, 0.5016, 0.596], ["C", 0.0064, 0.8394, 0.5953], ["C", 0.0026, 0.3345, 0.5958], ["Si", 0.1667, 0.6667, 0.553], ["Si", 0.3338, 0.0008, 0.553], ["Si", 0.167, 0.167, 0.5534], ["Si", 0.3331, 0.4997, 0.5527], ["Si", 0.5004, 0.8346, 0.553], ["Si", 0.4994, 0.3331, 0.5526], ["Si", 0.6683, 0.6672, 0.5531], ["Si", 0.8328, 0.9997, 0.5531], ["Si", 0.6667, 0.1667, 0.5527], ["Si", 0.8336, 0.5003, 0.5533], ["Si", 0.0009, 0.8344, 0.553], ["Si", 0.0006, 0.3336, 0.5535], ["C", 0.1667, 0.5, 0.539], ["C", 0.3333, 0.8333, 0.539], ["C", 0.1667, 1.0, 0.539], ["C", 0.3333, 0.3333, 0.539], ["C", 0.5, 0.6667, 0.539], ["C", 0.5, 0.1667, 0.539], ["C", 0.6667, 0.5, 0.539], ["C", 0.8333, 0.8333, 0.539], ["C", 0.6667, 1.0, 0.539], ["C", 0.8333, 0.3333, 0.539], ["C", 0.0, 0.6667, 0.539], ["C", 0.0, 0.1667, 0.539], ["Si", 0.1667, 0.5, 0.4969], ["Si", 0.3333, 0.8333, 0.4969], ["Si", 0.1667, 1.0, 0.4969], ["Si", 0.3333, 0.3333, 0.4969], ["Si", 0.5, 0.6667, 0.4969], ["Si", 0.5, 0.1667, 0.4969], ["Si", 0.6667, 0.5, 0.4969], ["Si", 0.8333, 0.8333, 0.4969], ["Si", 0.6667, 1.0, 0.4969], ["Si", 0.8333, 0.3333, 0.4969], ["Si", 0.0, 0.6667, 0.4969], ["Si", 0.0, 0.1667, 0.4969], ["C", 0.1667, 0.6667, 0.4829], ["C", 0.3333, 0.0, 0.4829], ["C", 0.1667, 0.1667, 0.4829], ["C", 0.3333, 0.5, 0.4829], ["C", 0.5, 0.8333, 0.4829], ["C", 0.5, 0.3333, 0.4829], ["C", 0.6667, 0.6667, 0.4829], ["C", 0.8333, 0.0, 0.4829], ["C", 0.6667, 0.1667, 0.4829], ["C", 0.8333, 0.5, 0.4829], ["C", 0.0, 0.8333, 0.4829], ["C", 0.0, 0.3333, 0.4829], ["Si", 0.1667, 0.6667, 0.441], ["Si", 0.3333, 0.0, 0.441], ["Si", 0.1667, 0.1667, 0.441], ["Si", 0.3333, 0.5, 0.441], ["Si", 0.5, 0.8333, 0.441], ["Si", 0.5, 0.3333, 0.441], ["Si", 0.6667, 0.6667, 0.441], ["Si", 0.8333, 0.0, 0.441], ["Si", 0.6667, 0.1667, 0.441], ["Si", 0.8333, 0.5, 0.441], ["Si", 0.0, 0.8333, 0.441], ["Si", 0.0, 0.3333, 0.441], ["C", 1.0, 0.5, 0.4271], ["C", 0.1667, 0.8333, 0.4271], ["C", 0.0, 0.0, 0.4271], ["C", 0.1667, 0.3333, 0.4271], ["C", 0.3333, 0.6667, 0.4271], ["C", 0.3333, 0.1667, 0.4271], ["C", 0.5, 0.5, 0.4271], ["C", 0.6667, 0.8333, 0.4271], ["C", 0.5, 1.0, 0.4271], ["C", 0.6667, 0.3333, 0.4271], ["C", 0.8333, 0.6667, 0.4271], ["C", 0.8333, 0.1667, 0.4271], ["Si", 1.0, 0.5, 0.385], ["Si", 0.1667, 0.8333, 0.385], ["Si", 0.0, 0.0, 0.385], ["Si", 0.1667, 0.3333, 0.385], ["Si", 0.3333, 0.6667, 0.385], ["Si", 0.3333, 0.1667, 0.385], ["Si", 0.5, 0.5, 0.385], ["Si", 0.6667, 0.8333, 0.385], ["Si", 0.5, 1.0, 0.385], ["Si", 0.6667, 0.3333, 0.385], ["Si", 0.8333, 0.6667, 0.385], ["Si", 0.8333, 0.1667, 0.385], ["C", 0.1667, 0.6667, 0.371], ["C", 0.3333, 0.0, 0.371], ["C", 0.1667, 0.1667, 0.371], ["C", 0.3333, 0.5, 0.371], ["C", 0.5, 0.8333, 0.371], ["C", 0.5, 0.3333, 0.371], ["C", 0.6667, 0.6667, 0.371], ["C", 0.8333, 0.0, 0.371], ["C", 0.6667, 0.1667, 0.371], ["C", 0.8333, 0.5, 0.371], ["C", 0.0, 0.8333, 0.371], ["C", 0.0, 0.3333, 0.371], ["H", 0.1667, 0.6667, 0.3473], ["H", 0.3333, 0.0, 0.3473], ["H", 0.1667, 0.1667, 0.3473], ["H", 0.3333, 0.5, 0.3473], ["H", 0.5, 0.8333, 0.3473], ["H", 0.5, 0.3333, 0.3473], ["H", 0.6667, 0.6667, 0.3473], ["H", 0.8333, 0.0, 0.3473], ["H", 0.6667, 0.1667, 0.3473], ["H", 0.8333, 0.5, 0.3473], ["H", 0.0, 0.8333, 0.3473], ["H", 0.0, 0.3333, 0.3473], ["Si", 0.9975, 0.5034, 0.0011], ["Si", 0.1662, 0.8338, 1.0], ["Si", 0.9948, 0.0009, 0.0003], ["Si", 0.1654, 0.3345, 0.9992], ["Si", 0.3283, 0.6695, 0.0004], ["Si", 0.3334, 0.1665, 0.9993], ["Si", 0.501, 0.4994, 0.9996], ["Si", 0.6598, 0.8306, 0.9995], ["Si", 0.4983, 0.0011, 0.998], ["Si", 0.6708, 0.3362, 0.0014], ["Si", 0.8368, 0.6735, 0.9974], ["Si", 0.8296, 0.1668, 0.9994], ["C", 0.164, 0.6677, 0.015], ["C", 0.3327, 0.0009, 0.0132], ["C", 0.166, 0.1676, 0.0129], ["C", 0.3338, 0.5023, 0.0127], ["C", 0.4957, 0.8344, 0.0137], ["C", 0.4994, 0.3331, 0.0138], ["C", 0.6668, 0.6664, 0.0128], ["C", 0.8285, 0.9996, 0.0138], ["C", 0.6645, 0.1661, 0.0139], ["C", 0.8333, 0.5056, 0.0141], ["C", 0.0005, 0.8363, 0.0135], ["C", 0.9983, 0.3342, 0.0132], ["Si", 0.1663, 0.667, 0.0564], ["Si", 0.3335, 0.0002, 0.0555], ["Si", 0.1666, 0.1667, 0.0555], ["Si", 0.3337, 0.5005, 0.0555], ["Si", 0.4993, 0.8338, 0.0557], ["Si", 0.4997, 0.3332, 0.0559], ["Si", 0.667, 0.6665, 0.0553], ["Si", 0.8322, 0.9999, 0.0557], ["Si", 0.6661, 0.1659, 0.0558], ["Si", 0.8334, 0.5016, 0.056], ["Si", 0.9999, 0.8336, 0.0556], ["Si", 0.9996, 0.3332, 0.0556], ["C", 0.1667, 0.5, 0.0698], ["C", 0.3333, 0.8333, 0.0698], ["C", 0.1667, 1.0, 0.0698], ["C", 0.3333, 0.3333, 0.0698], ["C", 0.5, 0.6667, 0.0698], ["C", 0.5, 0.1667, 0.0698], ["C", 0.6667, 0.5, 0.0698], ["C", 0.8333, 0.8333, 0.0698], ["C", 0.6667, 1.0, 0.0698], ["C", 0.8333, 0.3333, 0.0698], ["C", 0.0, 0.6667, 0.0698], ["C", 0.0, 0.1667, 0.0698], ["Si", 0.1667, 0.5, 0.1119], ["Si", 0.3333, 0.8333, 0.1119], ["Si", 0.1667, 1.0, 0.1119], ["Si", 0.3333, 0.3333, 0.1119], ["Si", 0.5, 0.6667, 0.1119], ["Si", 0.5, 0.1667, 0.1119], ["Si", 0.6667, 0.5, 0.1119], ["Si", 0.8333, 0.8333, 0.1119], ["Si", 0.6667, 1.0, 0.1119], ["Si", 0.8333, 0.3333, 0.1119], ["Si", 0.0, 0.6667, 0.1119], ["Si", 0.0, 0.1667, 0.1119], ["C", 0.1667, 0.6667, 0.1259], ["C", 0.3333, 0.0, 0.1259], ["C", 0.1667, 0.1667, 0.1259], ["C", 0.3333, 0.5, 0.1259], ["C", 0.5, 0.8333, 0.1259], ["C", 0.5, 0.3333, 0.1259], ["C", 0.6667, 0.6667, 0.1259], ["C", 0.8333, 0.0, 0.1259], ["C", 0.6667, 0.1667, 0.1259], ["C", 0.8333, 0.5, 0.1259], ["C", 0.0, 0.8333, 0.1259], ["C", 0.0, 0.3333, 0.1259], ["Si", 0.1667, 0.6667, 0.1678], ["Si", 0.3333, 0.0, 0.1678], ["Si", 0.1667, 0.1667, 0.1678], ["Si", 0.3333, 0.5, 0.1678], ["Si", 0.5, 0.8333, 0.1678], ["Si", 0.5, 0.3333, 0.1678], ["Si", 0.6667, 0.6667, 0.1678], ["Si", 0.8333, 0.0, 0.1678], ["Si", 0.6667, 0.1667, 0.1678], ["Si", 0.8333, 0.5, 0.1678], ["Si", 0.0, 0.8333, 0.1678], ["Si", 0.0, 0.3333, 0.1678], ["C", 1.0, 0.5, 0.1817], ["C", 0.1667, 0.8333, 0.1817], ["C", 0.0, 0.0, 0.1817], ["C", 0.1667, 0.3333, 0.1817], ["C", 0.3333, 0.6667, 0.1817], ["C", 0.3333, 0.1667, 0.1817], ["C", 0.5, 0.5, 0.1817], ["C", 0.6667, 0.8333, 0.1817], ["C", 0.5, 1.0, 0.1817], ["C", 0.6667, 0.3333, 0.1817], ["C", 0.8333, 0.6667, 0.1817], ["C", 0.8333, 0.1667, 0.1817], ["Si", 1.0, 0.5, 0.2237], ["Si", 0.1667, 0.8333, 0.2237], ["Si", 0.0, 0.0, 0.2237], ["Si", 0.1667, 0.3333, 0.2237], ["Si", 0.3333, 0.6667, 0.2237], ["Si", 0.3333, 0.1667, 0.2237], ["Si", 0.5, 0.5, 0.2237], ["Si", 0.6667, 0.8333, 0.2237], ["Si", 0.5, 1.0, 0.2237], ["Si", 0.6667, 0.3333, 0.2237], ["Si", 0.8333, 0.6667, 0.2237], ["Si", 0.8333, 0.1667, 0.2237], ["C", 0.1667, 0.6667, 0.2377], ["C", 0.3333, 0.0, 0.2377], ["C", 0.1667, 0.1667, 0.2377], ["C", 0.3333, 0.5, 0.2377], ["C", 0.5, 0.8333, 0.2377], ["C", 0.5, 0.3333, 0.2377], ["C", 0.6667, 0.6667, 0.2377], ["C", 0.8333, 0.0, 0.2377], ["C", 0.6667, 0.1667, 0.2377], ["C", 0.8333, 0.5, 0.2377], ["C", 0.0, 0.8333, 0.2377], ["C", 0.0, 0.3333, 0.2377], ["H", 0.1667, 0.6667, 0.2615], ["H", 0.3333, 0.0, 0.2615], ["H", 0.1667, 0.1667, 0.2615], ["H", 0.3333, 0.5, 0.2615], ["H", 0.5, 0.8333, 0.2615], ["H", 0.5, 0.3333, 0.2615], ["H", 0.6667, 0.6667, 0.2615], ["H", 0.8333, 0.0, 0.2615], ["H", 0.6667, 0.1667, 0.2615], ["H", 0.8333, 0.5, 0.2615], ["H", 0.0, 0.8333, 0.2615], ["H", 0.0, 0.3333, 0.2615], ["Al", 0.1913, 0.5001, 0.8118], ["O", 0.8803, 0.6866, 0.6469], ["O", 0.1225, 0.4517, 0.7299], ["O", 0.1836, 0.8405, 0.6456], ["O", 0.4655, 0.6482, 0.8934], ["Al", 0.4967, 0.1758, 0.6683], ["Y", 0.072, 0.6001, 0.874], ["O", 0.1716, 0.8217, 0.9635], ["O", 0.0389, 0.4917, 0.7948], ["O", 0.1061, 0.495, 0.917], ["O", 0.5034, 0.9586, 0.8985], ["O", 0.0892, 0.9647, 0.9167], ["Y", 0.8915, 0.045, 0.8622], ["O", 0.1239, 0.6856, 0.6964], ["O", 0.8361, 0.333, 0.7305], ["Y", 0.3421, 0.5234, 0.9336], ["Y", 0.0077, 0.5756, 0.7424], ["O", 0.4809, 0.5257, 0.7542], ["O", 0.8311, 0.4332, 0.8867], ["O", 0.0169, 0.1936, 0.7582], ["O", 0.6418, 0.8215, 0.964], ["O", 0.7192, 0.2912, 0.8122], ["Y", 0.0923, 0.1708, 0.9266], ["Y", 0.6099, 0.1159, 0.7308], ["O", 0.8089, 0.5243, 0.7734], ["Y", 0.2649, 0.0275, 0.7434], ["O", 0.5922, 0.3116, 0.6986], ["O", 0.0517, 0.9052, 0.6952], ["O", 0.6737, 0.575, 0.8749], ["O", 0.3454, 0.6633, 0.6442], ["O", 0.6709, 0.7633, 0.7877], ["Al", 0.6534, 0.7162, 0.8891], ["Y", 0.4352, 0.8219, 0.8611], ["Y", 0.1637, 0.1497, 0.6777], ["O", 0.2593, 0.2095, 0.7229], ["Al", 0.1391, 0.1579, 0.8179], ["O", 0.6124, 0.6344, 0.694], ["Y", 0.1199, 0.8524, 0.813], ["O", 0.6866, 0.8235, 0.8563], ["O", 0.8181, 0.1594, 0.6447], ["Al", 0.1481, 0.6541, 0.9435], ["O", 0.2146, 0.346, 0.8034], ["Al", 0.9603, 0.2704, 0.7305], ["O", 0.7862, 0.8416, 0.913], ["O", 0.3919, 0.0437, 0.7002], ["Al", 0.5024, 0.6061, 0.7894], ["O", 0.854, 0.6973, 0.9612], ["O", 0.9807, 0.9636, 0.8192], ["Al", 0.9219, 0.8209, 0.7242], ["Al", 0.0427, 0.7613, 0.6721], ["Al", 0.6472, 0.3958, 0.8819], ["O", 0.4963, 0.0005, 0.9614], ["Al", 0.3947, 0.8354, 0.7839], ["O", 0.7239, 0.082, 0.7676], ["Y", 0.6334, 0.4387, 0.7404], ["O", 0.3605, 0.6498, 0.7946], ["O", 0.1355, 0.1958, 0.8555], ["O", 0.9963, 0.5176, 0.9647], ["O", 0.3457, 0.1742, 0.6472], ["O", 0.8213, 0.1684, 0.9629], ["Al", 0.6937, 0.1131, 0.8045], ["O", 0.3037, 0.664, 0.9637], ["Y", 0.3483, 0.4029, 0.8633], ["Y", 0.4957, 0.2627, 0.8102], ["Y", 0.5661, 0.7596, 0.7284], ["O", 0.6454, 0.8124, 0.6458], ["Y", 0.8061, 0.005, 0.6753], ["O", 0.3812, 0.6466, 0.6955], ["Y", 0.144, 0.4842, 0.678], ["O", 0.1688, 0.3349, 0.9629], ["O", 0.3521, 0.1742, 0.962], ["O", 0.8855, 0.1516, 0.9056], ["Y", 0.3696, 0.8457, 0.6801], ["O", 0.8058, 0.8926, 0.7263], ["O", 0.5271, 0.4998, 0.8158], ["O", 0.2932, 0.3376, 0.9076], ["O", 0.182, 0.3383, 0.647], ["O", 0.8288, 0.1016, 0.8231], ["O", 0.194, 0.7574, 0.9098], ["O", 0.4986, 0.303, 0.8563], ["Y", 0.6695, 0.9811, 0.9325], ["O", 0.9905, 0.0079, 0.6456], ["Y", 0.7465, 0.6855, 0.8286], ["O", 0.0068, 0.5071, 0.6461], ["Al", 0.499, 0.6474, 0.6654], ["O", 0.4956, 0.024, 0.646], ["O", 0.0227, 0.8856, 0.7575], ["Y", 0.8722, 0.3482, 0.9287], ["O", 0.4593, 0.8757, 0.7478], ["O", 0.2249, 0.5355, 0.85], ["O", 0.8505, 0.6299, 0.7158], ["O", 0.5089, 0.5085, 0.6443], ["O", 0.4966, 0.4781, 0.9621], ["Al", 0.5187, 0.3295, 0.9485], ["Y", 0.2418, 0.3573, 0.7514], ["O", 0.5552, 0.2982, 0.9135], ["Y", 0.6985, 0.5145, 0.6723], ["O", 0.2279, 0.8028, 0.8474], ["Al", 0.9256, 0.8519, 0.9378], ["O", 0.6063, 0.9534, 0.6981], ["O", 0.5006, 0.2138, 0.7601], ["O", 0.9948, 0.2102, 0.6962], ["O", 0.5076, 0.9657, 0.8125], ["O", 0.6417, 0.3195, 0.644], ["O", 0.676, 0.3439, 0.965], ["Al", 0.8684, 0.4698, 0.8048], ["O", 0.9807, 0.0003, 0.9639], ["Y", 0.3209, 0.9791, 0.9262], ["Y", 0.8635, 0.9823, 0.7756], ["O", 0.9192, 0.624, 0.8294], ["O", 0.2244, 0.8188, 0.7762], ["O", 0.2597, 0.1064, 0.8021]]}, "structure_after_r2scan": {"lattice_angstrom": [[9.228, 5.328, 0.0], [-9.228, 5.328, 0.0], [0.0, 0.0, 45.016]], "sites_fractional": [["Si", 0.0006, 0.4988, 0.6099], ["Si", 0.1715, 0.8362, 0.6082], ["Si", 0.9966, 0.0007, 0.6087], ["Si", 0.1683, 0.3332, 0.6099], ["Si", 0.3338, 0.6669, 0.6069], ["Si", 0.335, 0.1674, 0.6095], ["Si", 0.5004, 0.4992, 0.6075], ["Si", 0.6629, 0.8314, 0.6074], ["Si", 0.5017, 0.0056, 0.6092], ["Si", 0.6645, 0.3305, 0.6081], ["Si", 0.8436, 0.6706, 0.609], ["Si", 0.8303, 0.1644, 0.6096], ["C", 0.1664, 0.6667, 0.5948], ["C", 0.3352, 0.0027, 0.5948], ["C", 0.1676, 0.1666, 0.5959], ["C", 0.3337, 0.4995, 0.5944], ["C", 0.4989, 0.8364, 0.5944], ["C", 0.4989, 0.3327, 0.5945], ["C", 0.6712, 0.6667, 0.5953], ["C", 0.8306, 0.9982, 0.5944], ["C", 0.6671, 0.1674, 0.5944], ["C", 0.8337, 0.4994, 0.5957], ["C", 0.0042, 0.8369, 0.595], ["C", 0.0006, 0.3322, 0.5959], ["Si", 0.1664, 0.6664, 0.5529], ["Si", 0.3337, 0.0006, 0.5529], ["Si", 0.167, 0.1667, 0.5533], ["Si", 0.3328, 0.4993, 0.5527], ["Si", 0.4998, 0.8347, 0.5526], ["Si", 0.4993, 0.3328, 0.5527], ["Si", 0.6682, 0.6666, 0.553], ["Si", 0.8327, 0.9997, 0.5528], ["Si", 0.6667, 0.1665, 0.5528], ["Si", 0.8333, 0.4996, 0.5532], ["Si", 0.0006, 0.8339, 0.5529], ["Si", 0.0001, 0.333, 0.5536], ["C", 0.1667, 0.5, 0.539], ["C", 0.3333, 0.8333, 0.539], ["C", 0.1667, 1.0, 0.539], ["C", 0.3333, 0.3333, 0.539], ["C", 0.5, 0.6667, 0.539], ["C", 0.5, 0.1667, 0.539], ["C", 0.6667, 0.5, 0.539], ["C", 0.8333, 0.8333, 0.539], ["C", 0.6667, 1.0, 0.539], ["C", 0.8333, 0.3333, 0.539], ["C", 0.0, 0.6667, 0.539], ["C", 0.0, 0.1667, 0.539], ["Si", 0.1667, 0.5, 0.4969], ["Si", 0.3333, 0.8333, 0.4969], ["Si", 0.1667, 1.0, 0.4969], ["Si", 0.3333, 0.3333, 0.4969], ["Si", 0.5, 0.6667, 0.4969], ["Si", 0.5, 0.1667, 0.4969], ["Si", 0.6667, 0.5, 0.4969], ["Si", 0.8333, 0.8333, 0.4969], ["Si", 0.6667, 1.0, 0.4969], ["Si", 0.8333, 0.3333, 0.4969], ["Si", 0.0, 0.6667, 0.4969], ["Si", 0.0, 0.1667, 0.4969], ["C", 0.1667, 0.6667, 0.4829], ["C", 0.3333, 0.0, 0.4829], ["C", 0.1667, 0.1667, 0.4829], ["C", 0.3333, 0.5, 0.4829], ["C", 0.5, 0.8333, 0.4829], ["C", 0.5, 0.3333, 0.4829], ["C", 0.6667, 0.6667, 0.4829], ["C", 0.8333, 0.0, 0.4829], ["C", 0.6667, 0.1667, 0.4829], ["C", 0.8333, 0.5, 0.4829], ["C", 0.0, 0.8333, 0.4829], ["C", 0.0, 0.3333, 0.4829], ["Si", 0.1667, 0.6667, 0.441], ["Si", 0.3333, 0.0, 0.441], ["Si", 0.1667, 0.1667, 0.441], ["Si", 0.3333, 0.5, 0.441], ["Si", 0.5, 0.8333, 0.441], ["Si", 0.5, 0.3333, 0.441], ["Si", 0.6667, 0.6667, 0.441], ["Si", 0.8333, 0.0, 0.441], ["Si", 0.6667, 0.1667, 0.441], ["Si", 0.8333, 0.5, 0.441], ["Si", 0.0, 0.8333, 0.441], ["Si", 0.0, 0.3333, 0.441], ["C", 1.0, 0.5, 0.4271], ["C", 0.1667, 0.8333, 0.4271], ["C", 0.0, 0.0, 0.4271], ["C", 0.1667, 0.3333, 0.4271], ["C", 0.3333, 0.6667, 0.4271], ["C", 0.3333, 0.1667, 0.4271], ["C", 0.5, 0.5, 0.4271], ["C", 0.6667, 0.8333, 0.4271], ["C", 0.5, 1.0, 0.4271], ["C", 0.6667, 0.3333, 0.4271], ["C", 0.8333, 0.6667, 0.4271], ["C", 0.8333, 0.1667, 0.4271], ["Si", 1.0, 0.5, 0.385], ["Si", 0.1667, 0.8333, 0.385], ["Si", 0.0, 0.0, 0.385], ["Si", 0.1667, 0.3333, 0.385], ["Si", 0.3333, 0.6667, 0.385], ["Si", 0.3333, 0.1667, 0.385], ["Si", 0.5, 0.5, 0.385], ["Si", 0.6667, 0.8333, 0.385], ["Si", 0.5, 1.0, 0.385], ["Si", 0.6667, 0.3333, 0.385], ["Si", 0.8333, 0.6667, 0.385], ["Si", 0.8333, 0.1667, 0.385], ["C", 0.1667, 0.6667, 0.371], ["C", 0.3333, 0.0, 0.371], ["C", 0.1667, 0.1667, 0.371], ["C", 0.3333, 0.5, 0.371], ["C", 0.5, 0.8333, 0.371], ["C", 0.5, 0.3333, 0.371], ["C", 0.6667, 0.6667, 0.371], ["C", 0.8333, 0.0, 0.371], ["C", 0.6667, 0.1667, 0.371], ["C", 0.8333, 0.5, 0.371], ["C", 0.0, 0.8333, 0.371], ["C", 0.0, 0.3333, 0.371], ["H", 0.1667, 0.6667, 0.3473], ["H", 0.3333, 0.0, 0.3473], ["H", 0.1667, 0.1667, 0.3473], ["H", 0.3333, 0.5, 0.3473], ["H", 0.5, 0.8333, 0.3473], ["H", 0.5, 0.3333, 0.3473], ["H", 0.6667, 0.6667, 0.3473], ["H", 0.8333, 0.0, 0.3473], ["H", 0.6667, 0.1667, 0.3473], ["H", 0.8333, 0.5, 0.3473], ["H", 0.0, 0.8333, 0.3473], ["H", 0.0, 0.3333, 0.3473], ["Si", 0.9993, 0.5026, 0.0009], ["Si", 0.1667, 0.8311, 0.9997], ["Si", 0.996, 0.9985, 0.0009], ["Si", 0.1653, 0.3331, 0.9995], ["Si", 0.3295, 0.6675, 0.0009], ["Si", 0.3326, 0.1643, 0.0002], ["Si", 0.502, 0.4981, 0.0], ["Si", 0.6613, 0.8282, 1.0], ["Si", 0.4999, 0.999, 0.9987], ["Si", 0.6714, 0.3346, 0.0012], ["Si", 0.8378, 0.6709, 0.998], ["Si", 0.83, 0.164, 0.9998], ["C", 0.165, 0.6665, 0.0151], ["C", 0.3329, 0.9986, 0.0132], ["C", 0.166, 0.1663, 0.0133], ["C", 0.3345, 0.5005, 0.013], ["C", 0.4972, 0.8326, 0.014], ["C", 0.5002, 0.3315, 0.014], ["C", 0.6678, 0.6644, 0.0131], ["C", 0.8296, 0.9977, 0.014], ["C", 0.6656, 0.1654, 0.014], ["C", 0.8342, 0.5032, 0.014], ["C", 0.0018, 0.8345, 0.0137], ["C", 0.9985, 0.3329, 0.0132], ["Si", 0.1663, 0.6669, 0.0564], ["Si", 0.3332, 0.9994, 0.0556], ["Si", 0.1665, 0.1665, 0.0557], ["Si", 0.3338, 0.5002, 0.0556], ["Si", 0.4994, 0.8334, 0.0558], ["Si", 0.5001, 0.333, 0.056], ["Si", 0.6672, 0.666, 0.0555], ["Si", 0.8323, 0.9995, 0.0558], ["Si", 0.6662, 0.1659, 0.0558], ["Si", 0.8335, 0.5011, 0.0559], ["Si", 0.0003, 0.8332, 0.0557], ["Si", 0.9995, 0.333, 0.0556], ["C", 0.1667, 0.5, 0.0698], ["C", 0.3333, 0.8333, 0.0698], ["C", 0.1667, 1.0, 0.0698], ["C", 0.3333, 0.3333, 0.0698], ["C", 0.5, 0.6667, 0.0698], ["C", 0.5, 0.1667, 0.0698], ["C", 0.6667, 0.5, 0.0698], ["C", 0.8333, 0.8333, 0.0698], ["C", 0.6667, 1.0, 0.0698], ["C", 0.8333, 0.3333, 0.0698], ["C", 0.0, 0.6667, 0.0698], ["C", 0.0, 0.1667, 0.0698], ["Si", 0.1667, 0.5, 0.1119], ["Si", 0.3333, 0.8333, 0.1119], ["Si", 0.1667, 1.0, 0.1119], ["Si", 0.3333, 0.3333, 0.1119], ["Si", 0.5, 0.6667, 0.1119], ["Si", 0.5, 0.1667, 0.1119], ["Si", 0.6667, 0.5, 0.1119], ["Si", 0.8333, 0.8333, 0.1119], ["Si", 0.6667, 1.0, 0.1119], ["Si", 0.8333, 0.3333, 0.1119], ["Si", 0.0, 0.6667, 0.1119], ["Si", 0.0, 0.1667, 0.1119], ["C", 0.1667, 0.6667, 0.1259], ["C", 0.3333, 0.0, 0.1259], ["C", 0.1667, 0.1667, 0.1259], ["C", 0.3333, 0.5, 0.1259], ["C", 0.5, 0.8333, 0.1259], ["C", 0.5, 0.3333, 0.1259], ["C", 0.6667, 0.6667, 0.1259], ["C", 0.8333, 0.0, 0.1259], ["C", 0.6667, 0.1667, 0.1259], ["C", 0.8333, 0.5, 0.1259], ["C", 0.0, 0.8333, 0.1259], ["C", 0.0, 0.3333, 0.1259], ["Si", 0.1667, 0.6667, 0.1678], ["Si", 0.3333, 0.0, 0.1678], ["Si", 0.1667, 0.1667, 0.1678], ["Si", 0.3333, 0.5, 0.1678], ["Si", 0.5, 0.8333, 0.1678], ["Si", 0.5, 0.3333, 0.1678], ["Si", 0.6667, 0.6667, 0.1678], ["Si", 0.8333, 0.0, 0.1678], ["Si", 0.6667, 0.1667, 0.1678], ["Si", 0.8333, 0.5, 0.1678], ["Si", 0.0, 0.8333, 0.1678], ["Si", 0.0, 0.3333, 0.1678], ["C", 1.0, 0.5, 0.1817], ["C", 0.1667, 0.8333, 0.1817], ["C", 0.0, 0.0, 0.1817], ["C", 0.1667, 0.3333, 0.1817], ["C", 0.3333, 0.6667, 0.1817], ["C", 0.3333, 0.1667, 0.1817], ["C", 0.5, 0.5, 0.1817], ["C", 0.6667, 0.8333, 0.1817], ["C", 0.5, 1.0, 0.1817], ["C", 0.6667, 0.3333, 0.1817], ["C", 0.8333, 0.6667, 0.1817], ["C", 0.8333, 0.1667, 0.1817], ["Si", 1.0, 0.5, 0.2237], ["Si", 0.1667, 0.8333, 0.2237], ["Si", 0.0, 0.0, 0.2237], ["Si", 0.1667, 0.3333, 0.2237], ["Si", 0.3333, 0.6667, 0.2237], ["Si", 0.3333, 0.1667, 0.2237], ["Si", 0.5, 0.5, 0.2237], ["Si", 0.6667, 0.8333, 0.2237], ["Si", 0.5, 1.0, 0.2237], ["Si", 0.6667, 0.3333, 0.2237], ["Si", 0.8333, 0.6667, 0.2237], ["Si", 0.8333, 0.1667, 0.2237], ["C", 0.1667, 0.6667, 0.2377], ["C", 0.3333, 0.0, 0.2377], ["C", 0.1667, 0.1667, 0.2377], ["C", 0.3333, 0.5, 0.2377], ["C", 0.5, 0.8333, 0.2377], ["C", 0.5, 0.3333, 0.2377], ["C", 0.6667, 0.6667, 0.2377], ["C", 0.8333, 0.0, 0.2377], ["C", 0.6667, 0.1667, 0.2377], ["C", 0.8333, 0.5, 0.2377], ["C", 0.0, 0.8333, 0.2377], ["C", 0.0, 0.3333, 0.2377], ["H", 0.1667, 0.6667, 0.2615], ["H", 0.3333, 0.0, 0.2615], ["H", 0.1667, 0.1667, 0.2615], ["H", 0.3333, 0.5, 0.2615], ["H", 0.5, 0.8333, 0.2615], ["H", 0.5, 0.3333, 0.2615], ["H", 0.6667, 0.6667, 0.2615], ["H", 0.8333, 0.0, 0.2615], ["H", 0.6667, 0.1667, 0.2615], ["H", 0.8333, 0.5, 0.2615], ["H", 0.0, 0.8333, 0.2615], ["H", 0.0, 0.3333, 0.2615], ["Al", 0.2096, 0.4727, 0.819], ["O", 0.8741, 0.6779, 0.6463], ["O", 0.0965, 0.4399, 0.7309], ["O", 0.1809, 0.8397, 0.6449], ["O", 0.5006, 0.6976, 0.9038], ["Al", 0.4963, 0.1732, 0.6681], ["Y", 0.0646, 0.554, 0.8703], ["O", 0.1719, 0.8186, 0.9628], ["O", 0.0399, 0.4537, 0.8178], ["O", 0.1054, 0.4937, 0.9163], ["O", 0.5222, 0.9852, 0.8998], ["O", 0.1071, 0.9631, 0.918], ["Y", 0.8987, 0.0231, 0.8647], ["O", 0.1275, 0.6893, 0.6948], ["O", 0.7851, 0.26, 0.7279], ["Y", 0.348, 0.5255, 0.9345], ["Y", 0.0604, 0.6305, 0.7434], ["O", 0.4689, 0.5051, 0.7538], ["O", 0.8212, 0.4128, 0.8886], ["O", 0.9996, 0.1786, 0.7588], ["O", 0.645, 0.8155, 0.9645], ["O", 0.7153, 0.2692, 0.8115], ["Y", 0.1014, 0.1648, 0.9285], ["Y", 0.5834, 0.0517, 0.7345], ["O", 0.8711, 0.4969, 0.7711], ["Y", 0.2689, 0.0365, 0.7424], ["O", 0.5722, 0.3106, 0.6976], ["O", 0.029, 0.8907, 0.6931], ["O", 0.6322, 0.535, 0.88], ["O", 0.3441, 0.6646, 0.6435], ["O", 0.6717, 0.7299, 0.7917], ["Al", 0.6629, 0.7064, 0.8935], ["Y", 0.4092, 0.8055, 0.8722], ["Y", 0.1563, 0.1428, 0.6763], ["O", 0.2426, 0.1988, 0.7232], ["Al", 0.1425, 0.1323, 0.8178], ["O", 0.6361, 0.671, 0.689], ["Y", 0.1083, 0.8207, 0.8138], ["O", 0.7072, 0.8009, 0.8593], ["O", 0.8141, 0.1476, 0.6449], ["Al", 0.1583, 0.6572, 0.9428], ["O", 0.2131, 0.3173, 0.804], ["Al", 0.9447, 0.2534, 0.7299], ["O", 0.8114, 0.8365, 0.9134], ["O", 0.3907, 0.0311, 0.7012], ["Al", 0.5017, 0.5739, 0.7896], ["O", 0.8587, 0.6922, 0.9619], ["O", 0.9842, 0.9501, 0.818], ["Al", 0.9144, 0.8003, 0.7238], ["Al", 0.0369, 0.7557, 0.6701], ["Al", 0.6358, 0.364, 0.8847], ["O", 0.5012, 0.9974, 0.9621], ["Al", 0.3879, 0.7977, 0.7885], ["O", 0.7009, 0.0411, 0.7728], ["Y", 0.6827, 0.3902, 0.7399], ["O", 0.3615, 0.6167, 0.7986], ["O", 0.1473, 0.1675, 0.8559], ["O", 0.0035, 0.5179, 0.9644], ["O", 0.3433, 0.1689, 0.6471], ["O", 0.8215, 0.1608, 0.9632], ["Al", 0.6795, 0.0839, 0.809], ["O", 0.3059, 0.6608, 0.9643], ["Y", 0.3583, 0.3653, 0.8651], ["Y", 0.4884, 0.2273, 0.8101], ["Y", 0.5562, 0.7218, 0.7281], ["O", 0.6389, 0.8155, 0.6436], ["Y", 0.7973, 0.988, 0.6747], ["O", 0.3702, 0.6186, 0.6945], ["Y", 0.134, 0.4701, 0.6779], ["O", 0.1676, 0.3341, 0.9631], ["O", 0.3484, 0.1715, 0.963], ["O", 0.8992, 0.1443, 0.9062], ["Y", 0.3627, 0.8353, 0.6781], ["O", 0.8005, 0.8675, 0.7331], ["O", 0.5208, 0.4596, 0.8152], ["O", 0.3008, 0.3372, 0.9095], ["O", 0.1775, 0.3331, 0.6467], ["O", 0.8139, 0.0721, 0.8276], ["O", 0.2408, 0.7619, 0.9092], ["O", 0.5051, 0.2685, 0.8566], ["Y", 0.6711, 0.9696, 0.9327], ["O", 0.9856, 0.0034, 0.6448], ["Y", 0.7271, 0.6472, 0.8322], ["O", 0.0072, 0.5058, 0.646], ["Al", 0.4971, 0.6509, 0.6634], ["O", 0.494, 0.0205, 0.646], ["O", 0.044, 0.8412, 0.7527], ["Y", 0.8806, 0.3411, 0.9307], ["O", 0.4431, 0.8247, 0.7514], ["O", 0.2638, 0.5171, 0.8563], ["O", 0.842, 0.6088, 0.7158], ["O", 0.5032, 0.5065, 0.6442], ["O", 0.4974, 0.476, 0.9626], ["Al", 0.5139, 0.3245, 0.9495], ["Y", 0.2277, 0.3492, 0.7518], ["O", 0.5271, 0.2666, 0.9148], ["Y", 0.6875, 0.5128, 0.673], ["O", 0.2044, 0.7638, 0.8491], ["Al", 0.9444, 0.8484, 0.9392], ["O", 0.591, 0.9187, 0.6986], ["O", 0.4991, 0.1844, 0.7602], ["O", 0.9908, 0.1999, 0.6961], ["O", 0.4894, 0.9451, 0.8148], ["O", 0.6431, 0.3184, 0.6443], ["O", 0.6747, 0.3418, 0.9646], ["Al", 0.8776, 0.4424, 0.8073], ["O", 0.9869, 0.9958, 0.9645], ["Y", 0.3407, 0.9918, 0.9275], ["Y", 0.8483, 0.9637, 0.7791], ["O", 0.9021, 0.5998, 0.8286], ["O", 0.2079, 0.7546, 0.7815], ["O", 0.2551, 0.0754, 0.7999]]}, "definitions": "The barrier for holes is the channel's valence edge less the insulator's, and that for electrons is the insulator's conduction edge less the channel's. By our own rule, the glass's valence edge passes over one filled level for every 20 anions, which in oxides usually puts it 0.2 to 0.7 eV under the highest, and with nitrogen can put it further. Its conduction edge passes over up to as many empty levels that are spread over fewer than ten atoms.", "run_times": ["r²SCAN and HSE06 on the channel's crystal (8 atoms): 8 s on 16 vCPUs (Intel Xeon).", "melt, quench and vibrations of the glass with PET-MAD, 6 runs (105 atoms): 1,989 to 2,184 s each on 4 vCPUs (AMD EPYC).", "r²SCAN relaxation of the glass in the DFT code, 6 runs (105 atoms): 94 to 702 s each on 16 vCPUs (AMD EPYC, Intel Xeon).", "levels of the glass in the DFT code, once with HSE06 and twice with dielectric-dependent PBE0, 6 runs (105 atoms): 182 to 399 s each on 16 vCPUs (AMD EPYC, Intel Xeon).", "melt and quench of the insulator on the channel with PET-MAD, 10 runs (280 atoms): 709 to 1,714 s each on 16 vCPUs (AMD EPYC, Intel Xeon).", "r²SCAN relaxation of the stack in the DFT code, 10 runs (376 atoms): 167 to 367 s each on 16 vCPUs (AMD EPYC)."]}